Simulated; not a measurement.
{"formula": "TlYSeS", "space_group": "P-6m2", "property": "spin–orbit splittings at the band edges", "method": {"name": "r²SCAN with spin–orbit coupling", "program": "dft", "known_error": "In our tests on 11 semiconductors with no atom heavier than tellurium, r²SCAN's split-off energies were typically 5% under the measured ones (in Carrier and Wei, arXiv:cond-mat/0403409), while its gaps are usually too narrow, and its spin splittings have had only one test against measurement (Sakano et al., arXiv:1205.3005)."}, "notes": ["The bands, and so the gap, were made self-consistent with spin–orbit coupling, with no atom moved.", "The remaining notes are on the crystal's structure and ground state.", "The gap in r²SCAN+rVV10 is typically 20 to 30% too narrow, by our tests.", "With spin–orbit coupling a gap in r²SCAN+rVV10 is usually too narrow, so it needn't be nearer the real one than the gap without."], "structure": {"cell": {"a": 4.055, "c": 15.214}, "sites": [["Tl", "1a", 0, 0, 0], ["Tl", "1d", "1/3", "2/3", 0.5], ["Y", "2i", "2/3", "1/3", 0.2421], ["Se", "2g", 0, 0, 0.3495], ["S", "2h", "1/3", "2/3", 0.1463]], "relaxed_in": "r²SCAN+rVV10", "starting_structure": "a calculated one from the Open Quantum Materials Database"}, "values": {"r²SCAN_gap_without_the_coupling_eV": 1.56, "r²SCAN_gap_with_the_coupling_eV": 1.25, "valence_top_at": "Γ", "conduction_bottom_at": "K", "valence_spin_splitting_meV": 0, "valence_spin_splitting_coefficient_α_eV_Å": "under 0.05", "conduction_spin_splitting_meV": 210}, "ground_state": {"method": "r²SCAN+rVV10", "program": "dft", "energy_above_hull_meV_per_atom": 6, "magnetic_order": "none"}, "notes_on_the_results": {"notes": ["Without the coupling, neither edge is a threefold level that lies clear of the other bands, so no split-off energy is given.", "Spins at the valence edge: the band's two branches lie within 1 meV of each other. Near Γ they have no splitting that is linear in k, or one with a coefficient under 0.05 eV Å.", "Spins at the conduction edge: the band's two branches lie 211 meV apart, with their spins along [0 0 1]. The edge is a valley away from the k-points at which time reversal makes them meet, so it has no linear coefficient. Of such points the band comes nearest to the edge at M, 258 meV higher, near which its branches part by 2αk, with α of 0.42 eV Å along [0 1 0] and next to nothing across it."]}, "run_times": {"this_property": ["r²SCAN single point, 2 runs (8 atoms): 13 s (72 k-points) and 29 s (243 k-points) on 4 vCPUs (Intel Xeon).", "r²SCAN single point with band energies, 2 runs (8 atoms, 72 k-points): 20 s (bands at 11 k-points) and 38 s (bands at 47 k-points) on 4 vCPUs (Intel Xeon).", "r²SCAN+SOC single point with band energies (8 atoms, 72 k-points, with a search for the band edges over many further k-points): 43 s on 16 vCPUs (Intel Xeon).", "Together these used 18 vCPU-minutes."]}}